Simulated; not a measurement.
{"formula": "Ba2BiTaO6", "space_group": "C2/m", "property": "point defect", "of": {"defect": "F on O's site", "site": ["O", "8j", 0.0347, 0.2678, 0.3073]}, "method": {"name": "r²SCAN supercell at one k-point, searched from several starting structures in PBEsol, relaxed in VASP, given its energies by single points in our DFT code, corrected for its size, and set against HSE06's band edges", "program": "VASP 6.6.1 for the supercells' structures, with our DFT code for their energies, our DFT code for the band edges and the permittivity, and pydefect 0.10.1 for the correction", "known_error": "Twenty donors' levels were 0.15 eV from measured ones on average, but the seven deeper than 0.1 eV were 0.4 off and the worst 1.4; formation energies were 0.5 eV off for Schottky and Frenkel pairs, nearly all in halides, and a like calculation of neutral oxygen vacancies was 0.8 eV off. All those tests but the oxygen vacancies' had VASP's energies for the supercells, and not our DFT code's. The cells weren't relaxed again in our DFT code, which would usually change the energies only slightly. A capture's relaxation and emission peak are more sensitive to that."}, "notes": ["Charges from +1 to −1 were calculated, in a supercell of 60 atoms whose images lie 10.5 Å apart. There, at one mean-value k-point, away from Γ, VASP relaxed twelve defect structures with PBEsol, and then, with r²SCAN, the best at each charge that the defect held. A relaxation stops, often at its first step in the second functional, once it is predicted to gain under 4 meV more in the first or 8 meV in the second, and that gain is counted. One that runs out of steps may have up to 50 meV left. The size correction (after Kumagai and Oba) uses a static permittivity of 86 to 122 by axis. Of two sites it is on the one that is lowest at a charge of +1, by 0.01 eV in PBEsol. Its other charges were started only there, and on another site its levels may differ.", "The remaining notes are on the crystal's structure and ground state.", "With spin–orbit coupling a gap in r²SCAN is usually too narrow, so it needn't be nearer the real one than the gap without."], "caution": "Some of these results are doubtful; see the notes after them.", "structure": {"cell": {"a": 10.462, "b": 6.046, "c": 6.11, "beta": 125.29}, "sites": [["Ba", "4i", 0.2488, 0, 0.7442], ["Bi", "2a", 0, 0, 0], ["Ta", "2d", 0, 0.5, 0.5], ["O", "4i", 0.2712, 0, 0.2073], ["O", "8j", 0.0347, 0.2678, 0.3073]], "relaxed_in": "r²SCAN", "starting_structure": "a calculated one from the Materials Project"}, "values": {"host_band_gap_eV": 3.53, "stable_charges": [1, 0, -1], "transition_levels": [{"charges": "+1/0", "above_valence_band_eV": 2.74, "below_conduction_band_eV": 0.79, "kind": "electron localised at the defect"}, {"charges": "0/-1", "above_valence_band_eV": 2.9, "below_conduction_band_eV": 0.64}], "formation_energy_with_fermi_level_at_valence_band_top_eV": {"+1": -0.66, "0": 2.07, "-1": 4.97}, "formation_energy_with_fermi_level_in_mid_gap_eV": 1.1, "growth_for_these_energies": {"favours_the_defect": "most", "chemical_potentials_from_elements_at_0_K_eV": {"F": -4.41, "O": -2.27}, "in_equilibrium_with": ["the phases into which the crystal would decompose, in its place", "elemental Bi", "solid Ba₂Bi₂O₅ from the Materials Project", "solid BaBi₂O₄ (structure by analogy)", "solid BaF₂ from the Materials Project"]}, "unpaired_electrons": {"+1": 0, "0": 1, "-1": 0}, "capture_of_a_carrier": {"charge_before": 0, "captures": "hole", "zero_phonon_line_eV": 2.74, "relaxation_energy_eV": 1.38, "mean_phonon_energy_meV": 50, "huang_rhys_factor": 27.7, "classical_barrier_to_nonradiative_capture_eV": 0.34, "emission_peak_if_radiative_eV": 1.36, "emission_width_at_300_K_eV": 0.71}}, "ground_state": {"method": "r²SCAN", "program": "our DFT code", "energy_above_hull_meV_per_atom": 10, "magnetic_order": "none"}, "notes_on_the_results": {"notes": ["The perfect crystal gains by a distortion that a defect or a carrier set off in another calculation, so it is probably unstable at 0 K, and these numbers are for the undistorted form.", "Aligned by the mean electrostatic potential, HSE06's valence-band top lies 0.50 eV below r²SCAN's, and its conduction-band bottom 0.20 eV above r²SCAN's, whose gap is 2.84 eV with the supercell's settings. These values leave out spin–orbit coupling, which narrows the ground state's gap by 0.59 eV. Unless it is said below, a deep level stays put while those edges move, so its depth changes by that edge's shift.", "The formation energies and levels are from single points in our DFT code with r²SCAN, at the same k-point, on the structures that VASP relaxed: the perfect cell's and the defect's at charges of +1, 0 and −1, and also as the trapped electron distorts it. The elements' energies are our DFT code's too, as the chemical potentials are. The structures, the spins, the orbitals that decide which states count and the relaxation that follows a capture are VASP's. So are r²SCAN's own gap and band edges above, and the energy by which the perfect crystal traps a carrier, which therefore compares only roughly with the energies here.", "At the level (+1/0) the electron is localised on a single Bi (one with 1 F and 5 O neighbours). Its energy is taken from the orbital that it fills, in the distorted cell with that orbital empty, since r²SCAN would spread it out, and moves with the conduction-band bottom from r²SCAN to HSE06.", "At a charge of +1, it has 1 Ta at 2.18 Å, 1 Bi at 2.52 Å and 2 Ba at 2.72 Å, where O had 1 Ta at 2.00 Å, 1 Bi at 2.34 Å and 2 Ba at 2.80 to 2.83 Å, and lies 0.4 Å off the site. At a charge of −1, it has 1 Ta at 2.11 Å, 1 O at 2.53 Å and 2 Ba at 2.58 to 2.62 Å, where O had 1 Ta at 2.00 Å, 1 Bi at 2.34 Å and 2 Ba at 2.80 to 2.83 Å (of which 1 Bi is now 2.86 Å away), and lies 0.9 Å off the site, and one O atom has moved 0.7 Å away from the defect's site. At a charge of 0 the defect has the localised electron. 53% of its orbital is on one Bi, with 10% on one O nearby. The Bi's 5 bonds to O, of 2.16 to 2.35 Å, change by between −0.02 and +0.37 Å, and its bond to F, of 2.52 Å, lengthens by 0.15 Å.", "These energies put the crystal 10 meV per atom above its competing phases of other formulas, which is within the functional's error, so it is taken as level with them, which narrows the chemical potentials' range or fixes them.", "At a charge of 0 the defect can capture a hole from the valence-band top, which frees 2.74 eV. The atoms then move, by 5.0 amu^½ Å in mass-weighted distance, and give 1.38 eV to phonons, so the emission peaks at 1.36 eV. Of that relaxation, 0.31 eV is the correction for the cell's size, mostly for the ions' polarisation beyond it. The motion and its forces are only those within the cell. By the forces that set off that motion, the phonons' mean energy is 50 meV, and so the Huang–Rhys factor is 28. That makes the band 0.62 eV wide at half its height in the cold, and 0.71 eV at 300 K. The two states' parabolas cross 0.34 eV up, which is the classical barrier to capture without light. Any error in HSE06's gap passes into these energies. Stiff modes rule the phonons' mean energy, so the Huang–Rhys factor is a lower bound. In our tests in GaN, this method's emission peaks were 0.15 to 0.9 eV too low.", "At a charge of −1 at least one starting structure didn't settle, or rearranged the whole cell, and is left out.", "By this method an electron also traps itself in the perfect crystal, by 0.35 eV, so no more than the rest of its depth binds it to the defect.", "F₂ and O₂ are taken as no richer than at 1000 K and 1 bar, and all else is at 0 K. With the Fermi level less than 0.66 eV above the valence-band top its energy is below zero, so it would form until it had pushed the Fermi level back.", "By this method, the last electron at a charge of −1 is bound hardly more deeply, if at all, than one that traps itself in the perfect crystal, which gains 0.35 eV with its self-interaction avoided. So it may belong or pass to the host, and that charge may not be stable. The charge 0 is stable by only 0.08 eV, which is within this method's error, so it may not be stable at all. Only the nearest neighbours are listed, so longer bonds may be left out. In such a compound of Bi and Ta, HSE06's gap may be too wide as well as too narrow, and the levels' depths err with it. The edges' error also passes into the formation energies of charged states, and of those with a shallow or localised carrier.", "The remaining notes are on the crystal's structure and ground state.", "Without spin–orbit coupling, a wide gap in r²SCAN of an oxide of Bi is typically within about 10% of the measured edge of absorption."]}, "run_times": {"this_property": ["Our DFT code, r²SCAN single point, 6 runs: from 7 s (10 atoms, 4×4×4 k-mesh) to 32 s (60 atoms, 1 k-point, spin-polarised) on 4 vCPUs, summing to 2.0 min.", "Our DFT code, HSE06 single point with band energies (10 atoms, 4×4×4 k-mesh, bands at 1 k-point): 62 s on 16 vCPUs (AMD EPYC).", "Our DFT code, r²SCAN single point with band energies, 2 runs (10 atoms, 5×5×5 k-mesh): 13 s (bands at 4 k-points) and 15 s (bands at 16 k-points) on 4 vCPUs.", "Our DFT code, r²SCAN DFPT Γ-point phonons, permittivity and Born charges with their ground state (10 atoms, 105 k-points, further k-points of its own for the field's response): 30 s on 16 vCPUs (AMD EPYC).", "Our DFT code, r²SCAN DFPT Γ-point phonons with their ground state (10 atoms, 7×7×7 k-mesh): 33 s on 16 vCPUs (AMD EPYC).", "pydefect, finite-size charge corrections, 16 runs: 2 to 3 s each on 4 vCPUs, summing to 33 s.", "Its runs, timed or not, include those on the perfect crystal, and any on an element, but not those behind its hull of competing phases."]}}